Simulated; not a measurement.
{"title": "β-hydride elimination, on hydroxylated monoclinic ZrO₂(-111), with 4.5 bridging OH per nm²: first ZrCp(NMe₂)₃ binds at O–H and loses NMe₂ as HNMe₂; and in this step the grafted group's NMe₂ gives a hydrogen to the central atom and leaves", "sort": "β-hydride elimination", "process": "Steps of this sort occur in a precursor's thermal decomposition, as in chemical vapour deposition. These molecules and this surface are one of many combinations that were calculated for comparison, and need not be a working process.", "equation": "O–Zr(C₅H₅)(NMe₂)₂* → O–ZrH(C₅H₅)(NMe₂)* + MeN=CH₂", "notation": "A star marks what is bound to the surface. The atoms before a grafted atom count the surface's hydrogens that its ligands have taken, and it may be bonded to more. Cp is cyclopentadienyl and NMe₂ is dimethylamido.", "surface": "hydroxylated monoclinic ZrO₂(-111), with 4.5 bridging OH per nm², carrying the product of O–H* + ZrCp(NMe₂)₃ → O–Zr(C₅H₅)(NMe₂)₂* + HNMe₂. Its Zr atom is bonded to two O of the face's own", "molecules": ["ZrCp(NMe₂)₃, (cyclopentadienyl)tris(dimethylamido)zirconium"], "series": [{"series": "on several surfaces: first ZrCp(NMe₂)₃ binds at X–H and loses NMe₂ as HNMe₂; and in this step the grafted group's NMe₂ gives a hydrogen to the central atom and leaves", "what_changes": "the surface", "here": "hydroxylated monoclinic ZrO₂(-111), with 4.5 bridging OH per nm²"}, {"series": "on hydroxylated monoclinic ZrO₂(-111), with 4.5 bridging OH per nm²: first a precursor of Zr binds at O–H and loses NMe₂ as HNMe₂; and in this step the grafted group's NMe₂ gives a hydrogen to the central atom and leaves", "what_changes": "the rest of the precursor", "here": "ZrCp(NMe₂)₃"}], "method": {"slab": "The slab was cut from the bulk crystal, with 3 trilayers, of which the lowest is held. Water was split on it, at places that were sought with the learned potential PET-MAD and ranked in r²SCAN+rVV10. Its back has the same ending, which is held too. The cell has r²SCAN+rVV10's own lattice constants. Every OH bridges two Zr, whereas half of those on the like face of HfO₂ are terminal, so the two differ in their sites as well as their cation. For this record DFT relaxed all but the 45 held atoms of the slab's 154 (Zr₃₇C₉H₂₈N₂O₇₈), in a periodic cell of 11.97 by 12.18 Å at 114° (1.33 nm²) that is 27.5 Å high.", "dft": "Plane-wave PAW DFT in our DFT code, with a cutoff of 540 eV (around which the plane waves fade out), the Γ point alone, Gaussian smearing of 0.01 eV and a dipole correction. Each gas is one molecule in a box, at the same cutoff. Structures were converged on r²SCAN+rVV10's own forces, to 0.03 eV/Å unless a doubt says otherwise, by our optimiser, in which a learned potential only chooses the next point. Each energy is then a single point with a search for lower electronic states, magnetic ones included. The values in HSE06-D3(BJ), rev-vdW-DF2, RPBE and ωB97M-V are such single points on r²SCAN+rVV10's structures, and not those methods' own minima or saddles. RPBE has no dispersion term, so can put a state that dispersion binds, as it does a large adsorbed molecule, far too high.", "search": "Paths were searched with the potential PET-MAD (PET-MAD-S 1.6, learned from r²SCAN without spin), with D3(BJ) added. From 4 choices of reacting atoms it relaxed 194 poses with the bonds half made, tried to climb from 9 of them to saddles, and drove the bonds from 20 other starts, and found 23 paths, repeats included. The choices were of these sorts: from a CH₃ bonded to one N and one Zr; from a CH₃ bonded to one N. A second learned potential made 121 further searches for saddles. The path that is given began as the second potential's proposal. 6 of the lowest paths were then tried in DFT. The record gives one that runs downhill from the gas if there is one, and otherwise the lowest, preferring those without side reactions. Each saddle has a negative curvature in DFT, and was followed down on both sides. A lower path, or another reaction altogether, may exist.", "zero_point_terms": "They are harmonic, from the vibrations of 11 atoms at and around the reacting bonds, with all the others held. Each is for r²SCAN+rVV10's own states, and needn't suit a method whose value is between others.", "warnings": "The optimiser's points go through the program's interface for dynamics, which can warn of a trajectory's energy whenever the search jumps to an unrelated structure. A real change of electronic state at a given structure shows against its single point, and is then listed as a doubt."}, "known_errors": ["This sort of step hasn't been checked against measurements. Where 17 of our saddles' energies from the gas were set against experiments, mostly for small molecules on silicon and metals, r²SCAN+rVV10 was off by 0.38 eV on average (70% of their mean size), and too low in 16. On the same structures the error was 0.30 eV (55%) in rev-vdW-DF2, 0.28 eV (51%) in RPBE.", "In 97 random steps of this kind, searched with one potential, a second search with twice the tries found a path more than 0.1 eV lower, or one with no barrier, in 16, where barriers averaged 0.9 eV. Three slower ones hadn't ended, and neither search can find a mechanism that wasn't among its routes.", "On our structures, mostly of non-metals, VASP's single points repeated 133 of r²SCAN+rVV10's barriers to 0.008 eV on average (1% of their mean size), and 159 reaction energies to 0.012 eV (1%). A finer k-mesh moved such values by under 0.01 eV on average (under 1%), and by 0.17 eV at most.", "Energies are electronic ones, extrapolated to no smearing, with no zero-point, thermal or entropy terms and no spin–orbit coupling. They hold for this slab and coverage, and the slab's size wasn't varied for this case."], "doubts": ["Some of these results are doubtful; see the notes after them."], "reacting_bonds": {"site_and_mechanism": "from a CH₃ bonded to one N", "bonds_to_form": ["Zr126–H151"], "bonds_to_break": ["C146–H151"], "bonds_free_to_break_or_stay": ["Zr126–N147"]}, "outcome": "One saddle was found on the path.", "values": [{"quantity": "barrier", "definition": "The energy of the saddle less that of the surface before the step.", "eV": {"r²SCAN+rVV10": 2.3, "HSE06-D3(BJ)": 2.33, "rev-vdW-DF2": 2.12, "RPBE": 1.89, "ωB97M-V": 2.28}, "agreement": "The slab's 4 methods with dispersion span 0.21 eV, or 9% of r²SCAN+rVV10's value.", "zero_point_term_to_add_eV": {"r²SCAN+rVV10": -0.15}}, {"quantity": "reverse barrier", "definition": "The energy of the saddle less that of the path's end.", "eV": {"r²SCAN+rVV10": 1.33, "HSE06-D3(BJ)": 1.43, "rev-vdW-DF2": 1.26, "RPBE": 1.15, "ωB97M-V": 1.37}, "agreement": "The slab's 4 methods with dispersion span 0.17 eV, or 13% of r²SCAN+rVV10's value.", "zero_point_term_to_add_eV": {"r²SCAN+rVV10": -0.03}}, {"quantity": "reaction energy", "definition": "The energy of the products apart less that of the surface before the step. It's negative where the step releases energy. The surface after was relaxed from this path's end, and may not be in its lowest form.", "eV": {"r²SCAN+rVV10": 1.84, "HSE06-D3(BJ)": 1.79, "rev-vdW-DF2": 1.6, "RPBE": 0.53, "ωB97M-V": 1.81}, "agreement": "The slab's 4 methods with dispersion agree on the sign, and span 0.24 eV, or 13% of r²SCAN+rVV10's value. RPBE, without dispersion, has the same sign as r²SCAN+rVV10.", "zero_point_term_to_add_eV": {"r²SCAN+rVV10": -0.2}}, {"quantity": "reaction energy before anything leaves", "definition": "The energy of the path's end less that of the surface before the step.", "eV": {"r²SCAN+rVV10": 0.97, "HSE06-D3(BJ)": 0.9, "rev-vdW-DF2": 0.86, "RPBE": 0.74, "ωB97M-V": 0.91}, "agreement": "The slab's 4 methods with dispersion agree on the sign, and span 0.11 eV, or 11% of r²SCAN+rVV10's value. RPBE, without dispersion, has the same sign as r²SCAN+rVV10.", "zero_point_term_to_add_eV": {"r²SCAN+rVV10": -0.12}}, {"quantity": "desorption energy of what leaves", "definition": "The energy of the products apart less that of the path's end. It includes the surface's relaxation afterwards, and no barrier to it was searched for.", "eV": {"r²SCAN+rVV10": 0.86, "HSE06-D3(BJ)": 0.89, "rev-vdW-DF2": 0.74, "RPBE": -0.21, "ωB97M-V": 0.9}, "agreement": "The slab's 4 methods with dispersion agree on the sign, and span 0.16 eV, or 19% of r²SCAN+rVV10's value. RPBE, without dispersion, has the opposite sign to r²SCAN+rVV10.", "zero_point_term_to_add_eV": {"r²SCAN+rVV10": -0.08}}], "rate_constants": {"about": "log₁₀ of rates in s⁻¹ over one saddle at one site, by harmonic transition-state theory. Each takes its method's energies, and r²SCAN+rVV10's quantum vibrations of the atoms that the zero-point terms cover, with those under 50 cm⁻¹ raised to that. The spread is that of the methods with dispersion. It isn't the whole error, since tunnelling, other paths, anharmonic motion and the other atoms' entropy are left out. None is given where a barrier is too low for the theory, or from a molecule that the method binds by under 3kT. They haven't been checked against measurements, and aren't rates of growth or etching.", "tables": [{"of": "From the surface before the step over the saddle.", "rates": [{"celsius": 100, "log10_per_second": {"r²SCAN+rVV10": -15.9, "HSE06-D3(BJ)": -16.3, "rev-vdW-DF2": -13.5, "RPBE": -10.3, "ωB97M-V": -15.6}, "spread_in_decades": 2.8}, {"celsius": 200, "log10_per_second": {"r²SCAN+rVV10": -9.6, "HSE06-D3(BJ)": -9.9, "rev-vdW-DF2": -7.8, "RPBE": -5.3, "ωB97M-V": -9.4}, "spread_in_decades": 2.1}, {"celsius": 300, "log10_per_second": {"r²SCAN+rVV10": -5.6, "HSE06-D3(BJ)": -5.8, "rev-vdW-DF2": -4.0, "RPBE": -1.9, "ωB97M-V": -5.4}, "spread_in_decades": 1.8}, {"celsius": 400, "log10_per_second": {"r²SCAN+rVV10": -2.7, "HSE06-D3(BJ)": -2.9, "rev-vdW-DF2": -1.4, "RPBE": 0.4, "ωB97M-V": -2.5}, "spread_in_decades": 1.5}]}, {"of": "Backwards from the path's end over the saddle. The molecule can desorb instead, so this doesn't rank gases by how readily they react.", "rates": [{"celsius": 100, "log10_per_second": {"r²SCAN+rVV10": -4.8, "HSE06-D3(BJ)": -6.2, "rev-vdW-DF2": -3.9, "RPBE": null, "ωB97M-V": -5.4}, "spread_in_decades": 2.3}, {"celsius": 200, "log10_per_second": {"r²SCAN+rVV10": -1.1, "HSE06-D3(BJ)": -2.2, "rev-vdW-DF2": -0.4, "RPBE": null, "ωB97M-V": -1.6}, "spread_in_decades": 1.8}, {"celsius": 300, "log10_per_second": {"r²SCAN+rVV10": 1.4, "HSE06-D3(BJ)": 0.5, "rev-vdW-DF2": 1.9, "RPBE": null, "ωB97M-V": 1.0}, "spread_in_decades": 1.4}, {"celsius": 400, "log10_per_second": {"r²SCAN+rVV10": 3.1, "HSE06-D3(BJ)": 2.3, "rev-vdW-DF2": 3.6, "RPBE": null, "ωB97M-V": 2.7}, "spread_in_decades": 1.3}]}]}, "notes": ["A separate search over sites and conformers found no product of this equation alone that lies more than 0.05 eV below this path's.", "The first search's path had its top at +2.30 eV from the surface before the step in r²SCAN+rVV10, and a saddle at which none of the step's bonds was clearly changing. So the search was repeated from another seed. That gave a path whose saddles and end reach +2.30 eV, and whose last energy, with any further reactions, is +1.84 eV. It was less sound or not clearly better, so this record gives the first. The first's last energy is +1.84 eV."], "states": {"about": "All of these are r²SCAN+rVV10's, unless a key names another method. An atom's number is its place in the cell, and a bonded neighbour is any atom within about 1.3 times the sum of the covalent radii, which at a saddle can be a mere contact. Energies count from the surface before the step, with any arriving gas far away. An imaginary wavenumber is from DFT's curvature along a direction that the optimiser's model gave, so its size is a lower limit. Stiff vibrations are the harmonic ones above 1300 cm⁻¹, of the atoms around the reacting bonds alone. A slab's gap and edges are those of the whole thin slab at its k-points, surface states and underside included, so they aren't the material's own. Where a molecule has no bound empty level, its LUMO is a state of its box. The dipole is the whole cell's, and is positive where its positive end is on top.", "in_order": [{"state": "the surface before the step", "is": "a minimum", "energy_eV": 0.0, "lengths_Å": {"Zr126–H151": 3.12, "C146–H151": 1.09, "Zr126–N147": 2.27}, "bonded_neighbours_Å": {"Zr126": "O119 1.93, O107 2.21, N138 2.24, N147 2.27, C129 2.60, C130 2.60, C128 2.60, C131 2.61, C127 2.63, C137 2.86", "C146": "H151 1.09, H149 1.09, H150 1.10, N147 1.47", "N147": "C148 1.47, C146 1.47, Zr126 2.27, Zr103 2.48", "H151": "C146 1.09"}, "bader_charges_e": {"Zr126": 2.38, "C146": 0.35, "N147": -1.24, "H151": 0.0}, "gap_eV": {"r²SCAN+rVV10": 3.81, "HSE06-D3(BJ)": 4.78}, "band_edges_from_the_vacuum_eV": {"r²SCAN+rVV10": {"highest_filled": -5.74, "lowest_empty": -1.93}, "HSE06-D3(BJ)": {"highest_filled": -6.28, "lowest_empty": -1.5}}, "dipole_e_Å": 0.14}, {"state": "the path's start", "is": "a minimum", "energy_eV": 0.0, "lengths_Å": {"Zr126–H151": 3.37, "C146–H151": 1.1, "Zr126–N147": 2.27}}, {"state": "the saddle", "is": "a saddle", "energy_eV": 2.3, "lengths_Å": {"Zr126–H151": 1.84, "C146–H151": 2.27, "Zr126–N147": 4.09}, "angles_deg": {"C146–H151–Zr126": 154, "N147–Zr126–H151": 26}, "imaginary_wavenumber_per_cm": 57, "bonded_neighbours_Å": {"Zr126": "H151 1.84, O119 1.94, O107 2.34, N138 2.25, C131 2.56, C128 2.57, C130 2.58, C127 2.58, C129 2.58, C137 2.73", "C146": "H149 1.08, H150 1.09, N147 1.27", "N147": "C146 1.27, C148 1.45, Zr103 2.55", "H151": "Zr126 1.84"}, "bader_charges_e": {"Zr126": 2.27, "C146": 0.79, "N147": -1.28, "H151": -0.51}, "gap_eV": {"r²SCAN+rVV10": 3.44, "HSE06-D3(BJ)": 4.4}, "dipole_e_Å": 0.25}, {"state": "the path's end", "is": "a minimum", "energy_eV": 0.97, "lengths_Å": {"Zr126–H151": 1.95, "C146–H151": 3.41, "Zr126–N147": 5.48}, "bonded_neighbours_Å": {"Zr126": "O119 1.93, O107 2.13, H151 1.95, N138 2.21, C128 2.56, C127 2.57, C129 2.57, C131 2.58, C130 2.59", "C146": "H149 1.09, H150 1.09, N147 1.27", "N147": "C146 1.27, C148 1.45, Zr99 2.65", "H151": "Zr126 1.95, Zr103 2.03"}, "bader_charges_e": {"Zr126": 2.34, "C146": 0.76, "N147": -1.27, "H151": -0.56}, "gap_eV": {"r²SCAN+rVV10": 3.19, "HSE06-D3(BJ)": 4.28}, "dipole_e_Å": 0.33, "other_bonds_since_the_reactants": "Zr99–N147 and Zr103–H151 formed, and Zr103–N147 parted"}, {"state": "the surface after the step", "is": "a minimum", "lengths_Å": {"Zr126–H151": 1.95}, "stiff_vibrations_per_cm": [1554], "bonded_neighbours_Å": {"Zr126": "O119 1.93, O107 2.14, H151 1.95, N138 2.21, C128 2.55, C127 2.56, C129 2.56, C131 2.57, C130 2.59", "H151": "Zr126 1.95, Zr103 2.03"}, "bader_charges_e": {"Zr126": 2.33, "H151": -0.56}, "gap_eV": {"r²SCAN+rVV10": 3.72, "HSE06-D3(BJ)": 4.68}, "band_edges_from_the_vacuum_eV": {"r²SCAN+rVV10": {"highest_filled": -5.81, "lowest_empty": -2.09}, "HSE06-D3(BJ)": {"highest_filled": -6.37, "lowest_empty": -1.69}}, "dipole_e_Å": 0.04, "other_bonds_since_the_reactants": "Zr103–H151 formed"}, {"state": "the leaving gas", "is": "a molecule of C₂H₅N", "bonded_neighbours_Å": {"C146": "H150 1.09, H149 1.10, N147 1.26", "N147": "C146 1.26, C148 1.44"}, "bader_charges_e": {"C146": 0.78, "N147": -1.21}, "homo_lumo_gap_eV": {"r²SCAN+rVV10": 4.95, "HSE06-D3(BJ)": 6.16}}]}, "structures": {"about": "Positions in Å of the reacting groups and the atoms that hold them, with the vacuum along +z. The slab is periodic in its plane, so two bonded atoms may be printed a cell apart. The minima and saddles are r²SCAN+rVV10's.", "the path's start": "Zr99 14.11 5.79 14.31; Zr103 10.73 3.62 14.84; Zr126 9.15 1.51 17.33; C146 9.19 4.60 17.64; N147 10.15 3.55 17.25; C148 11.36 3.78 18.05; H149 8.23 4.47 17.13; H150 9.57 5.59 17.38; H151 9.01 4.58 18.72; H152 11.94 4.63 17.66; H153 11.11 4.02 19.09; H154 12.01 2.90 18.07", "the saddle": "Zr99 14.11 5.79 14.29; Zr103 10.76 3.61 14.84; Zr126 8.86 1.03 17.47; C146 9.99 4.86 17.84; N147 11.02 4.49 17.22; C148 12.26 4.44 17.97; H149 9.04 4.91 17.32; H150 10.02 5.17 18.89; H151 9.44 2.67 18.09; H152 13.07 4.88 17.39; H153 12.19 4.99 18.92; H154 12.50 3.40 18.20", "the path's end": "Zr99 14.14 5.77 14.47; Zr103 10.73 3.64 14.69; Zr126 9.38 1.77 17.13; C146 12.97 5.10 17.64; N147 13.96 4.77 16.92; C148 15.16 4.30 17.58; H149 12.05 5.43 17.16; H150 13.01 5.05 18.73; H151 10.14 3.49 16.62; H152 16.00 4.92 17.25; H153 15.07 4.31 18.67; H154 15.35 3.27 17.25"}, "notes_on_the_results": {"doubts": ["Another proposed path, which might be lower, came to nothing in DFT. It reacted in another way first.", "At the saddle none of the step's own bonds is clearly forming or breaking: each is either well beyond a bond's length or little changed by the unstable mode, in which H150 moves most. So it's either a very loose saddle or that of another motion on the way, such as a group's turning. Values that rest on it are this path's, and a better path may lie lower."]}, "run_times": ["search for the lowest product with the learned potential PET-MAD and D3(BJ), 2 runs (154 to 164 atoms): 414 to 847 s each on 16 vCPUs (AMD EPYC).", "first guesses at the step's saddles with the learned potential PET-MAD and D3(BJ), 3 runs (154 to 164 atoms): 425 to 663 s each on 16 vCPUs (AMD EPYC, Intel Xeon).", "relaxations with a learned potential, and not DFT, 2 runs (146 to 154 atoms): 17 to 50 s each on one shared H100.", "checks of the proposed structures with the learned potential PET-MAD and D3(BJ), 4 runs (154 to 164 atoms): 65 to 415 s each on 8 vCPUs (AMD EPYC).", "r²SCAN+rVV10 relaxation in our DFT code, with the learned potential PET-MAD choosing the steps, 11 runs (126 to 154 atoms): 38 to 176 s each on 16 vCPUs (AMD EPYC, Intel Xeon).", "r²SCAN+rVV10 single point in our DFT code, with a search for lower electronic states, 17 runs (126 to 154 atoms): 76 to 497 s each on 16 vCPUs (AMD EPYC, Intel Xeon).", "r²SCAN+rVV10 relaxation of a molecule in our DFT code, with the learned potential PET-MAD choosing the steps (38 atoms): 38 s on 16 vCPUs (AMD EPYC).", "r²SCAN+rVV10 single point of a molecule in our DFT code, with a search for lower electronic states (38 atoms): 39 s on 16 vCPUs (AMD EPYC).", "search for the step's paths with the learned potential PET-MAD and D3(BJ), 2 runs (154 atoms): 1,951 to 3,533 s each on 16 vCPUs (Intel Xeon).", "searches for saddles and their ends with a learned potential, and not DFT, 6 runs (154 atoms): 10 to 85 s each on one shared H100.", "turning groups about their bonds, with no energies, 2 runs: 2 to 4 s each on 4 vCPUs (AMD EPYC).", "r²SCAN+rVV10 search for saddles and their ends in our DFT code, with the learned potential PET-MAD choosing the steps, 2 runs (154 atoms): 9,423 to 15,474 s each on 16 vCPUs (Intel Xeon).", "r²SCAN+rVV10 relaxation of a molecule in our DFT code, with the learned potential PET-MAD choosing the steps, 2 runs (8 atoms): 23 to 37 s each on 8 vCPUs (AMD EPYC, Intel Xeon).", "r²SCAN+rVV10 single point of a molecule in our DFT code, with a search for lower electronic states, 2 runs (8 atoms): 29 to 45 s each on 8 vCPUs (AMD EPYC, AMD EPYC 9755).", "rev-vdW-DF2 single point of a molecule in our DFT code, with a search for lower electronic states, 2 runs (8 atoms): 18 to 22 s each on 8 vCPUs (AMD EPYC).", "RPBE single point of a molecule in our DFT code, with a search for lower electronic states, 2 runs (8 atoms): 13 to 14 s each on 8 vCPUs (AMD EPYC, AMD EPYC 9755).", "HSE06-D3(BJ) single point of a molecule in our DFT code, with a search for lower electronic states, 2 runs (8 atoms): 21 to 25 s each on 8 vCPUs (AMD EPYC, AMD EPYC 9755).", "ωB97M-V single point of a molecule in our DFT code, with a search for lower electronic states, 2 runs (8 atoms): 63 to 107 s each on 8 vCPUs (AMD EPYC, AMD EPYC 9755).", "rev-vdW-DF2 single point in our DFT code, with a search for lower electronic states (154 atoms): 68 s on 16 vCPUs (AMD EPYC).", "RPBE single point in our DFT code, with a search for lower electronic states (154 atoms): 55 s on 16 vCPUs (AMD EPYC).", "HSE06-D3(BJ) single point in our DFT code, with a search for lower electronic states (154 atoms): 18 s on one H200.", "ωB97M-V single point in our DFT code, with a search for lower electronic states (154 atoms): 45 s on one H200.", "rev-vdW-DF2 single points on 3 structures in our DFT code, with a search for lower electronic states, 2 runs (154 atoms): 238 to 301 s each on 16 vCPUs (AMD EPYC 9755, Intel Xeon).", "RPBE single points on 3 structures in our DFT code, with a search for lower electronic states, 2 runs (154 atoms): 135 to 171 s each on 16 vCPUs (AMD EPYC, Intel Xeon 6975P-C).", "HSE06-D3(BJ) single points on 3 structures in our DFT code, with a search for lower electronic states, 2 runs (154 atoms): 56 s each on one H100.", "ωB97M-V single points on 3 structures in our DFT code, with a search for lower electronic states, 2 runs (154 atoms): 127 to 129 s each on one H100.", "r²SCAN+rVV10 force constants by finite differences in our DFT code, 7 runs (146 to 154 atoms): 214 to 1,154 s each on 16 vCPUs (AMD EPYC, AMD EPYC 9755, Intel Xeon, Intel Xeon 6975P-C).", "r²SCAN+rVV10 force constants by finite differences in our DFT code, 2 runs (8 atoms): 230 to 329 s each on 8 vCPUs (AMD EPYC 9755, Intel Xeon)."]}